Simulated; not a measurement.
{"formula": "BaGa(BO3)F2", "space_group": "P6_3/m", "property": "point defect", "of": {"defect": "interstitial H"}, "method": {"name": "HSE06 supercell at one k-point, with the atoms held where r²SCAN left them after a search in PBEsol, and corrected for its size", "program": "VASP 6.6.1, with our DFT code for the band gap and the permittivities, and pydefect 0.10.1 for the correction", "known_error": "Hydrogen's levels were 0.09 eV from measured ones on average in eight semiconductors, though in wide gaps it came out deep where a shallow state is also seen."}, "notes": ["Charges from +1 to −1 were calculated, in a supercell of 64 atoms whose images lie 9.6 Å apart. There, at one mean-value k-point, away from Γ, VASP relaxed eleven defect structures with PBEsol, and then, with r²SCAN, the best at each charge that the defect held. A relaxation stops, often at its first step in the second functional, once it is predicted to gain under 4 meV more in the first or 8 meV in the second, and that gain is counted. One that runs out of steps may have up to 50 meV left. The size correction (after Kumagai and Oba) uses a static permittivity of 9.4 to 10.1 by axis.", "Only its likeliest places were calculated, so a lower one may have been missed. Only the nearest neighbours are listed, so longer bonds may be left out.", "The remaining notes are on the crystal's structure and ground state.", "The gap in r²SCAN is typically 20 to 30% too narrow, by our tests."], "caution": "Some of these results are doubtful; see the notes after them.", "structure": {"cell": {"a": 4.894, "c": 9.579}, "sites": [["Ba", "2b", 0, 0, 0], ["Ga", "2c", "1/3", "2/3", 0.25], ["B", "2d", "2/3", "1/3", 0.25], ["O", "6h", 0.3753, 0.0652, 0.25], ["F", "4f", "1/3", "2/3", 0.0457]], "relaxed_in": "r²SCAN", "starting_structure": "a measured one from the Crystallography Open Database"}, "values": {"host_band_gap_eV": 7.21, "stable_charges": [1, -1], "transition_levels": [{"charges": "+1/-1", "above_valence_band_eV": 4.83, "below_conduction_band_eV": 2.38}]}, "ground_state": {"method": "r²SCAN", "program": "our DFT code", "energy_above_hull_meV_per_atom": 0, "magnetic_order": "none"}, "notes_on_the_results": {"notes": ["VASP then ran HSE06 on four of the defect's structures and on the perfect cell, with the atoms held. Those are the states that were stable in r²SCAN or might become so, and the hybrid hasn't tested any other charge. The valence-band top is the perfect cell's highest level, moved by r²SCAN's step from its k-point to the true top, and the gap of 7.2 eV is HSE06's by our DFT code.", "As the Fermi level rises through the gap, the defect's charge goes from +1 to −1. (+1/−1) lies 4.83 eV above the valence-band top and 2.38 eV below the conduction-band bottom. It takes more than one electron at once (negative U), and there the charge 0 lies 1.69 eV higher.", "Counting from the valence-band top, the study from r²SCAN's energies, in the same gap, has (+1/−1) at 4.78 eV.", "At a charge of +1, it has 1 O at 0.98 Å. At a charge of −1, it has 1 Ga at 1.54 Å, and one F atom has moved 1.2 Å away from it.", "HSE06 often makes so wide a gap too narrow, by a few tenths of an eV or, in the widest, by over 2 eV, so levels may lie further from one edge or both than is given, and one just inside the true gap may be missed."]}, "run_times": {"this_property": ["Our DFT code, r²SCAN single point (16 atoms, 75 k-points): 12 s on 4 vCPUs (AMD EPYC).", "Our DFT code, HSE06 single point with band energies (16 atoms, 32 k-points, bands at 1 k-point): 29 s on 16 vCPUs (AMD EPYC).", "Our DFT code, r²SCAN single point with band energies (16 atoms, 108 k-points, bands at 4 k-points): 19 s on 4 vCPUs (Intel Xeon).", "Our DFT code, r²SCAN DFPT Γ-point phonons, permittivity and Born charges with their ground state (16 atoms, 75 k-points, further k-points of its own for the field's response): 20 s on 16 vCPUs (AMD EPYC).", "pydefect, finite-size charge corrections, 19 runs: 2 to 3 s each on 4 vCPUs, summing to 44 s.", "Its runs, timed or not, include those on the perfect crystal, and the semilocal search for the defect's structures."]}}